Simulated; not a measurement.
{"formula": "LaZn2In2", "space_group": "I4/mmm", "property": "electric field gradients and quadrupole couplings", "method": {"name": "r²SCAN", "program": "dft", "known_error": "In our tests on 74 crystals, 83 quadrupole couplings of various elements lay typically 10% from the measured ones, and within 25% four times in five, though small ones can be far off."}, "notes": ["The gradients are for atoms at rest. Vzz is the tensor's principal value of largest size. A coupling is the size of eQVzz/h, for the isotope's tabulated quadrupole moment Q (Stone, IAEA, INDC(NDS)-0833, 2021).", "Spin–orbit coupling is left out, which can move the gradients at and beside In. In our tests it moved some heavy elements' by next to nothing, and Bi's in Bi₂Se₃ by over half."], "caution": "Some of these results are doubtful; see the notes after them.", "values": {"sites": {"La": {"Vzz_1e21_V_per_m2": 5.96, "asymmetry": 0.0, "isotope": "139La", "quadrupole_coupling_size_MHz": 29.7, "highest_NQR_line_MHz": 6.36}, "Zn": {"Vzz_1e21_V_per_m2": -1.63, "asymmetry": 0.0, "isotope": "67Zn", "quadrupole_coupling_size_MHz": 4.82, "highest_NQR_line_MHz": 1.44}, "In": {"Vzz_1e21_V_per_m2": -11.1, "asymmetry": 0.0, "Vzz_axis": "along c", "isotope": "115In", "quadrupole_coupling_size_MHz": 207, "highest_NQR_line_MHz": 34.4}}}, "structure": {"cell": {"a": 4.44, "c": 11.431}, "sites": [["La", "2a", 0, 0, 0], ["Zn", "4e", 0, 0, 0.3952], ["In", "4d", 0, 0.5, 0.25]], "relaxed_in": "r²SCAN", "starting_structure": "a calculated one from the Open Quantum Materials Database"}, "ground_state": {"method": "r²SCAN", "program": "dft", "energy_above_hull_meV_per_atom": 0, "magnetic_order": "none"}, "notes_on_the_results": {"notes": ["By Löwdin's projections, In's p orbital along the axis of Vzz holds 1.07 electrons, and the two across it 0.79 each on average. These counts move charge from anions to cations, so they compare only between sites with like neighbours, and to about 0.03 electron. In our tests such counts followed large changes of a gradient, but not always those of about 10%.", "At La and Zn, a coarser mesh of k-points may change the gradient by up to a quarter, or by 0.04 × 10²¹ V/m² where it is small."]}, "run_times": {"this_property": ["r²SCAN single point with electric field gradients (5 atoms, 4,000 k-points): 13 s on 16 vCPUs (AMD EPYC).", "r²SCAN single point with electric field gradients (5 atoms, 1,600 k-points): 16 s on 4 vCPUs (AMD EPYC).", "r²SCAN single point (5 atoms, 864 k-points): 18 s on 4 vCPUs (AMD EPYC).", "Together these used 5.7 vCPU-minutes."]}}